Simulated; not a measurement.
{"formula": "FeRuSi2", "space_group": "Pmma", "property": "optical response and colour of a metal", "method": {"name": "r²SCAN", "program": "dft", "known_error": "In our tests on 21 metals, its reflectance near 633 nm missed the measured one by 4 percentage points in the median, but by 19 to 28 in copper, TiN and AuAl₂, and in an earlier test by 38 in VN."}, "notes": ["The spectrum is that of independent particles, without local fields or spin–orbit coupling. The free electrons' damping isn't calculated, but taken as 0.1 eV. The transitions between bands are smeared by 0.1 eV, and their lifetimes, which would smooth peaks and dips, are left out.", "A reflectance is a flat surface's at normal incidence, and the colour is that of its mirror reflection in daylight. They and ε are means over polarisations. The film is free-standing and has that mean ε, and the sunlight is AM1.5G. The sphere is far smaller than the wavelength, and a value for a range is a mean over photon energy. The dip is the lowest clear local minimum from 390 to 750 nm, and its place is only rough.", "The lowest plasmon is taken as the first energy at which ε₁ rises through zero with an ε₂ under 2, or under 5 if that zero is sharp. The strongest peak of energy loss can lie far higher. Over 8 eV ε₁ often grazes zero, so the plasmon can be many eV wide, and another zero could have counted. Its energy hasn't been tested against measurement.", "The remaining notes are on the crystal's structure and ground state.", "r²SCAN puts the magnetic metals Cr, Fe and Co too low in energy beside many of their compounds, so one that has been made can seem unstable, most of all where that element is among its competing phases."], "values": {"unscreened_plasma_energy_of_free_electrons_eV": 3.89, "least_unscreened_plasma_energy_over_polarisations_eV": 3.36, "polarisation_of_plasmon_and_onset": "along a", "lowest_plasmon_eV": 23.96, "interband_onset_eV": null, "reflectance_percent": {"450 nm": 45, "550 nm": 44, "633 nm": 43, "650 nm": 43}, "permittivity_at_633_nm": {"ε1": 9.8, "ε2": 14}, "dip_in_reflectance": {"wavelength_nm": 730, "reflectance_percent": 42}, "interband_ε2": {"0.5 eV": 34, "0.75 eV": 23, "1 eV": 20, "1.25 eV": 16, "1.5 eV": 14, "2 eV": 14, "3 eV": 17, "5 eV": 7.5}, "colour_CIELAB": {"L*": 72, "a*": -2, "b*": -2, "C*": 3}, "sunlight_absorbed_by_an_opaque_piece_percent": 51, "daylight_through_a_10_nm_film_percent": 27, "width_of_hyperbolic_range_eV": 0.0, "absorption_of_a_small_sphere_in_water_um2_per_um3": {"400 to 700 nm": 10, "700 to 1350 nm": 7.0}, "mean_interband_ε2_from_800_to_2500_nm": 20}, "structure": {"cell": {"a": 4.009, "b": 2.84, "c": 7.973}, "sites": [["Fe", "2e", 0.25, 0, 0.1192], ["Ru", "2e", 0.25, 0, 0.6309], ["Si", "2f", 0.25, 0.5, 0.3619], ["Si", "2f", 0.25, 0.5, 0.8857]], "relaxed_in": "r²SCAN", "starting_structure": "a calculated one from the Alexandria database"}, "ground_state": {"method": "r²SCAN", "program": "dft", "energy_above_hull_meV_per_atom": 62, "magnetic_order": "none"}, "notes_on_the_results": {"notes": ["The free electrons' plasma energy is 3.89 eV (4.2 along a, 4.1 along b and 3.4 along c). The plasmon is given for light polarised along a, where the crystal conducts best. That polarisation's ε₁ first rises through zero at 1.10 eV, but with an ε₂ of 15 that is too damped to count as a plasmon. The lowest zero that is sharp, or has little loss, is the plasmon at 23.96 eV.", "Up to 8 eV, the mean ε₂ of the transitions between bands has a local peak of 19 at 2.5 eV. For light polarised along a, the ε₂ of the transitions between bands is already over 1 at 0.3 eV, the lowest energy that is looked at, so no onset is given. A clear window, in which it stays under 1 just above the plasmon, is looked for only where the plasmon lies under 5 eV.", "At 633 nm, depending on the polarisation, it reflects 44% along a, 41% along b and 43% along c, a contrast of 2 points by the unrounded values.", "Between 0.5 and 5 eV, a small sphere of it in water absorbs with its most prominent peak at 4.22 eV, where its cross-section for each volume is 40 μm² per μm³ and ε is 0.74 + 8.4i for the polarisation that absorbs most. The sphere's plasmon needs ε₁ near −3.5 and a small ε₂.", "From 0.76 eV to 1.23 eV, ε₁ is negative for one polarisation and positive for another, and that is the widest of several such stretches. But to count as hyperbolic it has to be larger in size than ε₂ in both, and no such range is 0.05 eV wide. Within that stretch it comes nearest at 1.16 eV, where ε is 1.7 + 15i along a, −2.0 + 16i along b and 0.63 + 24i along c."]}, "run_times": {"this_property": ["r²SCAN single point with independent-particle optics (8 atoms, 640 k-points, 320-point k-mesh for the optics, 92 bands, k·p interpolation between the k-points): 1.9 min on 4 vCPUs (Intel Xeon)."]}}